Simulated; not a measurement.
{"formula": "CaLaMg4Ir2", "space_group": "Amm2", "property": "Mössbauer parameters", "of": {"nucleus": "193Ir"}, "method": {"name": "r²SCAN", "program": "dft", "known_error": "These runs use's own PAW data, which differ from the ground state's."}, "notes": ["Spin–orbit coupling is left out, which can move the gradients at and beside Ir. In our tests it moved some heavy elements' by next to nothing, and Bi's in Bi₂Se₃ by over half.", "Where the asymmetry is near 1, the signs and Vzz's axis say little."], "structure": {"cell": {"a": 8.236, "b": 4.264, "c": 10.278}, "sites": [["Ca", "2a", 0, 0, 0], ["La", "2b", 0.5, 0, 0.1112], ["Mg", "4c", 0.1832, 0, 0.7182], ["Mg", "4c", 0.3042, 0, 0.3919], ["Ir", "2a", 0, 0, 0.2878], ["Ir", "2b", 0.5, 0, 0.8201]], "relaxed_in": "r²SCAN", "starting_structure": "a calculated one from the Open Quantum Materials Database"}, "values": {"sites": {"Ir1": {"isomer_shift_mm_per_s": 1.5, "quadrupole_splitting_mm_per_s": 1.75, "Vzz_1e21_V_per_m2": 9.89, "asymmetry": 0.98}, "Ir2": {"isomer_shift_mm_per_s": 1.99, "quadrupole_splitting_mm_per_s": 3.68, "Vzz_1e21_V_per_m2": 23.1, "asymmetry": 0.46, "Vzz_axis": "along c (towards a neighbouring La)"}}, "mean_isomer_shift_mm_per_s": 1.75}, "ground_state": {"method": "r²SCAN", "program": "dft", "energy_above_hull_meV_per_atom": 21, "magnetic_order": "none"}, "notes_on_the_results": {"notes": ["The parameters are for atoms at rest. Velocities are for the γ ray of 73 keV. The splitting has the sign of eQVzz, for the ground level's tabulated quadrupole moment Q of +751 mb (Stone, IAEA, INDC(NDS)-0833, 2021). A site's number counts its element's sites in the structure's order.", "At Ir1 the asymmetry is so near 1 that the quadrupole splitting and Vzz have no sign.", "By Löwdin's projections in the DFT code, Ir1's d orbitals hold 8.71 electrons, and dxy + dx²−y² − (dxz + dyz)/2 − dz² is +0.03, with z along the axis of Vzz; Ir2's d orbitals hold 8.51 electrons, and dxy + dx²−y² − (dxz + dyz)/2 − dz² is +0.12, with z along the axis of Vzz. These counts move charge from anions to cations, so they compare only between sites with like neighbours, and to about 0.03 electron. A positive imbalance makes Vzz more positive, but uneven p orbitals, which aren't counted, often outweigh it.", "The isomer shift is against Ir metal, from the density at the nucleus by a straight line that is fitted to the measured shifts of 7 sites. So few sites make the known error itself unsure, and five of them are complex ions, which we calculated in salts of our own choice."]}, "run_times": {"this_property": ["r²SCAN single point with electric field gradients (8 atoms, 2,240 k-points): 2.9 min on 4 vCPUs (Intel Xeon).", "r²SCAN single point with electric field gradients on a coarser k-mesh as a check (8 atoms, 1,024 k-points): 84 s on 4 vCPUs (Intel Xeon).", "r²SCAN single point (8 atoms, 480 k-points): 50 s on 4 vCPUs (AMD EPYC).", "Together these used 21 vCPU-minutes."]}}